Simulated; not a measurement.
{"formula": "PdAuF6", "space_group": "P-1", "property": "altermagnetism and spin splitting", "method": {"name": "r²SCAN", "program": "dft", "known_error": "Its classing of a given order agreed with a second analysis for all 137 antiferromagnets in our tests, so it is as sure as the calculated order and structure."}, "notes": ["These values belong to the calculated collinear order, which may well not be the real one, and another order would have others.", "In the calculated order, spins are opposed in all of the Au–Au pairs at 4.92 Å and in none at 5.01 Å. The real crystal's pattern can be another.", "The values leave out spin–orbit coupling.", "The remaining notes are on the crystal's structure and ground state.", "With spin–orbit coupling a gap in r²SCAN is usually too narrow, so it needn't be nearer the real one than the gap without.", "r²SCAN can choose the wrong magnetic order, or give one to a crystal that really has none."], "caution": "The crystal's structure or ground state is in some doubt; see the notes after the results.", "values": {"is_altermagnet": false, "largest_spin_moment_within_a_sphere_μB": 0.52}, "structure": {"cell": {"a": 4.916, "b": 5.009, "c": 5.384, "alpha": 92.28, "beta": 109.15, "gamma": 116.63}, "sites": [["Pd", "1a", 0, 0, 0], ["Au", "1g", 0, 0.5, 0.5], ["F", "2i", 0.1441, 0.7547, 0.2236], ["F", "2i", 0.1897, 0.9282, 0.757], ["F", "2i", 0.4044, 0.3558, 0.2225]], "relaxed_in": "r²SCAN", "starting_structure": "a calculated one from the Open Quantum Materials Database"}, "ground_state": {"method": "r²SCAN", "program": "dft", "energy_above_hull_meV_per_atom": 53, "magnetic_order": "antiferromagnetic", "kind_of_order_is_decided_in_this_method": false}, "notes_on_the_results": {"notes": ["It isn't an altermagnet, since a translation takes one spin's atoms to the other's, which makes the two spins' bands the same at every k-point. None of the orders that were searched is one.", "The remaining notes are on the crystal's structure and ground state.", "The crystal's relaxation began in space group R-3 with 8 atoms in the primitive cell, and didn't keep that symmetry.", "Against the structure on which the magnetic orders were first compared, the lowest one's relaxation strains the crystal by up to 9.4% and shifts atoms by up to 0.27 Å.", "Without a U, the gap in r²SCAN of a compound with moments on an open d shell can be several times too narrow."]}}